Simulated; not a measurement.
{"material": "amorphous SiO₂/largely crystalline HfO₂ with an oxide layer of 50% Ce and 50% Sc", "family": "dipole layers between amorphous silica and largely crystalline hafnia", "design": {"dopant": "Sc", "codopant": "Ce", "share": 50}, "added_cations_1e14_per_cm2": {"Ce": 3.63, "Sc": 3.63}, "method": "Learned potentials made this structure. NEP89 quenched the two films, and PET-MAD relaxed them, and then, with every mass set to 25 u, melted the middle of the stack at 5000 K, held it at 3200 K for 4.5 ps, cooled it to 1400 K in 9 ps and then to 100 K, and relaxed it. r²SCAN at 500 eV (PAW, Γ point, dipole correction) then relaxed it for up to 12 steps, towards 0.12 eV/Å. Atoms tagged 0 stayed where the potentials put them, and those tagged 2 moved as one body. The undoped stacks' and crystalline oxides' values were calculated beforehand in the DFT code, with the same PAW files. A threshold shift is the vacuum step of a blank, which is the same stack with a layer of HfO₂, less this stack's.", "check_against_measurements": "This method missed its check: for six elements, differences between mean shifts were 0.32 V off, where 0.25 was allowed and predicting no change gives 0.44. That supports a large change's direction, and not its size. The other quantities are unchecked. No measured shift was compared for Ce. Measured with Sc alone, in other stacks: −0.05 V for a whole film of its oxide, with fixed charge taken out (Adachi et al., ECS Transactions 11(4), 157, 2007).", "limits": "There is no silicon channel, gate metal or fixed charge, and the layer was put at the interface by hand. The potentials have no explicit long-range electrostatics. PET-MAD's energies favour large dipoles more than r²SCAN's do, so it probably exaggerates differences between layers. The slab's free faces can set its gap. The melt's height is fixed by an assumed volume for each oxide, which the added thickness mostly repeats.", "note": "This is one small glass. Its step scatters from glass to glass by 0.6 to 1.2 V, depending on the layer, so only the mean of many is a prediction. A state's shares are as the DFT code divides it among the atoms, and another division would give other shares.", "zero_of_the_shifts": "The blank only adds HfO₂ to HfO₂, which should shift nothing, yet its vacuum step lies 0.26 ± 0.05 V from that of the stack with no layer, for an unknown cause. So the zero of these shifts is unsure by about that much, and those from the blank were mostly more negative than the measured ones.", "threshold_shift_of_all_cells_V": {"mean": -0.417, "standard_error": 0.062, "cells": 126, "mean_from_the_stack_with_no_layer": -0.152}, "r2SCAN": {"vacuum_step_hafnia_less_silica_eV": -1.069, "slab_gap_eV": 1.495, "highest_filled_state_shares": {"O": 0.88, "Si": 0.01, "Hf": 0.01, "Sc": 0.01, "Ce": 0.09}, "lowest_empty_state_shares": {"O": 0.04, "Si": 0.0, "Hf": 0.0, "Sc": 0.0, "Ce": 0.95}, "threshold_shift_V": -0.476, "largest_force_left_eV_per_angstrom": 0.308, "dopants": {"Ce": {"effective_coordination_number": 4.76, "oxygen_bond_angstrom": 2.221, "share_of_its_oxygens_on_Si": 0.44, "share_of_its_oxygens_on_Hf": 0.33}, "Sc": {"effective_coordination_number": 5.03, "oxygen_bond_angstrom": 2.079, "share_of_its_oxygens_on_Si": 0.22, "share_of_its_oxygens_on_Hf": 0.56}}, "Si_O_Si_bridges": 44, "oxygens_on_one_Si": 8, "O_O_bonds": 0}, "structure_from_the_learned_potentials": {"cell_angstrom": [10.5, 10.5, 29.0], "elements": "O Si Si Si O O O Si O O O O O O O Si O O Si Si O O Si O O Si O O Si O Si O Si O Si O O O Si O O O O O Si Si O O O Si O O O O Si O O Si O O O O O Si O Si O Si Si Si O O O O O Hf O Hf O O Hf Hf Hf Hf Hf O O O Hf O O O O Hf O Hf O O O O O O O O O O O O O Hf O Hf Hf O Hf Hf O O O O Hf Hf O O O Hf O O Hf O Hf Hf Hf O O O Hf O O O O Hf O O Sc O O O Sc Ce O O O O Sc Ce O O Ce O Sc O O O Ce O", "tags": "1110101001101010110001001000111010000111111011110110101010000101001110101111211111112121212222212212122212221221222111112111222111222211221221211111111111111111111111", "positions_angstrom": [[9.79, 7.507, 13.238], [6.698, 9.512, 10.45], [0.922, 2.981, 13.488], [6.634, 8.382, 7.428], [8.504, 1.943, 12.31], [3.826, 2.789, 8.743], [7.996, 10.341, 10.967], [9.465, 2.589, 8.196], [0.504, 2.255, 7.732], [5.896, 6.905, 13.638], [1.93, 7.63, 9.884], [0.215, 10.23, 7.69], [6.716, 8.194, 11.366], [9.564, 5.928, 6.008], [5.439, 10.478, 10.852], [0.152, 10.073, 6.054], [3.096, 2.451, 11.216], [6.682, 3.14, 10.712], [8.408, 1.641, 5.759], [4.251, 2.934, 7.203], [5.741, 6.997, 7.43], [4.193, 7.593, 11.487], [5.97, 5.375, 7.351], [7.142, 5.053, 6.287], [6.313, 5.771, 11.369], [5.689, 0.572, 6.021], [8.088, 7.968, 6.885], [10.138, 7.206, 8.319], [2.086, 1.2, 11.391], [0.653, 4.175, 12.371], [6.003, 4.582, 10.344], [8.391, 1.663, 7.394], [3.295, 3.515, 10.048], [6.766, 9.087, 8.87], [2.854, 0.858, 6.067], [1.548, 0.157, 5.395], [4.211, 0.313, 5.351], [1.367, 0.854, 9.947], [0.304, 7.357, 9.759], [10.057, 7.819, 18.104], [4.394, 4.583, 10.452], [7.467, 0.183, 13.741], [1.846, 4.227, 9.889], [4.683, 4.481, 6.904], [10.465, 8.603, 12.254], [2.592, 7.491, 11.409], [5.12, 9.354, 13.208], [9.184, 2.435, 9.785], [3.076, 2.492, 6.142], [8.274, 2.953, 11.039], [0.041, 5.949, 10.543], [6.43, 4.784, 8.787], [10.064, 8.464, 10.677], [9.149, 4.119, 7.799], [5.692, 7.136, 12.051], [2.651, 0.53, 7.677], [2.317, 5.962, 11.877], [9.586, 7.378, 6.786], [9.504, 0.503, 5.36], [8.792, 3.213, 5.36], [6.974, 1.133, 5.17], [3.095, 0.088, 11.996], [6.045, 9.573, 6.515], [4.718, 0.148, 12.322], [5.433, 1.809, 7.058], [8.686, 4.574, 6.306], [1.6, 8.434, 12.328], [8.446, 0.303, 12.463], [1.226, 5.041, 11.141], [1.196, 0.878, 8.311], [9.859, 10.024, 12.786], [10.424, 8.464, 5.888], [6.266, 10.261, 17.882], [5.074, 6.81, 16.323], [1.431, 2.572, 20.049], [8.429, 6.466, 18.47], [10.167, 1.227, 22.014], [3.189, 3.941, 19.596], [8.261, 2.121, 16.109], [5.187, 4.979, 19.3], [4.945, 1.251, 18.566], [10.187, 3.842, 19.676], [10.055, 9.292, 19.615], [6.607, 9.112, 19.651], [6.667, 5.006, 23.403], [1.401, 5.088, 20.014], [4.918, 8.958, 23.767], [5.435, 2.24, 15.858], [4.918, 7.59, 22.297], [4.926, 10.374, 20.057], [3.162, 3.756, 21.817], [6.666, 6.474, 22.008], [10.17, 3.755, 21.82], [10.166, 5.004, 23.406], [3.164, 1.226, 22.012], [8.174, 0.706, 17.557], [4.914, 3.709, 23.768], [1.419, 8.955, 23.769], [10.171, 0.096, 17.938], [10.166, 6.474, 22.013], [2.999, 5.429, 18.138], [1.419, 3.708, 23.78], [1.416, 0.897, 23.83], [8.416, 0.901, 23.828], [4.756, 7.821, 20.071], [8.413, 6.153, 23.827], [6.674, 3.753, 21.82], [4.918, 0.899, 23.822], [4.893, 2.607, 20.177], [4.917, 2.34, 22.296], [6.674, 9.003, 21.814], [1.359, 1.31, 18.244], [1.416, 7.589, 22.294], [1.415, 6.151, 23.827], [8.417, 7.592, 22.295], [1.331, 6.505, 18.599], [2.328, 3.174, 14.235], [9.778, 5.704, 15.34], [6.74, 2.231, 18.37], [1.376, 7.829, 20.145], [10.167, 10.252, 23.4], [3.113, 9.255, 19.762], [3.252, 2.561, 18.113], [7.707, 7.333, 15.397], [3.168, 6.475, 22.012], [6.669, 10.255, 23.399], [10.169, 9.004, 21.813], [8.27, 10.297, 19.543], [6.8, 3.697, 19.712], [8.452, 7.839, 20.169], [1.416, 2.342, 22.304], [8.419, 2.344, 22.301], [3.166, 10.251, 23.399], [8.422, 3.709, 23.778], [1.333, 10.364, 19.804], [7.634, 5.062, 17.174], [3.166, 5.004, 23.404], [6.67, 1.226, 22.009], [3.238, 0.042, 18.187], [4.918, 6.152, 23.83], [8.42, 8.958, 23.77], [4.7, 6.67, 18.256], [3.166, 9.003, 21.812], [1.203, 8.299, 15.746], [2.662, 9.415, 16.506], [1.01, 1.638, 12.533], [7.389, 4.192, 14.392], [8.338, 5.083, 19.863], [9.358, 3.866, 16.355], [6.128, 8.936, 15.019], [10.379, 2.766, 17.908], [10.167, 3.236, 14.46], [4.256, 10.012, 15.581], [1.867, 0.808, 16.252], [6.976, 2.174, 14.528], [9.13, 5.292, 13.413], [8.683, 4.403, 11.564], [5.024, 1.456, 13.264], [9.724, 8.214, 15.585], [8.207, 9.744, 16.175], [6.539, 5.724, 15.491], [6.662, 7.509, 18.361], [8.552, 2.627, 20.218], [2.962, 7.976, 18.091], [3.612, 1.719, 15.123], [10.218, 5.299, 18.1]]}, "structure_after_r2SCAN": {"cell_angstrom": [10.5, 10.5, 29.0], "elements": "O Si Si Si O O O Si O O O O O O O Si O O Si Si O O Si O O Si O O Si O Si O Si O Si O O O Si O O O O O Si Si O O O Si O O O O Si O O Si O O O O O Si O Si O Si Si Si O O O O O Hf O Hf O O Hf Hf Hf Hf Hf O O O Hf O O O O Hf O Hf O O O O O O O O O O O O O Hf O Hf Hf O Hf Hf O O O O Hf Hf O O O Hf O O Hf O Hf Hf Hf O O O Hf O O O O Hf O O Sc O O O Sc Ce O O O O Sc Ce O O Ce O Sc O O O Ce O", "tags": "1110101001101010110001001000111010000111111011110110101010000101001110101111211111112121212222212212122212221221222111112111222111222211221221211111111111111111111111", "positions_angstrom": [[9.591, 7.354, 13.136], [6.687, 9.474, 10.432], [0.786, 2.87, 13.44], [6.634, 8.382, 7.428], [8.52, 1.873, 12.22], [3.826, 2.789, 8.743], [8.008, 10.274, 10.906], [9.465, 2.589, 8.196], [0.504, 2.255, 7.732], [6.114, 6.868, 13.608], [1.925, 7.538, 9.943], [0.215, 10.23, 7.69], [6.681, 8.109, 11.276], [9.564, 5.928, 6.008], [5.423, 10.422, 10.835], [0.152, 10.073, 6.054], [3.083, 2.365, 11.211], [6.607, 3.021, 10.649], [8.408, 1.641, 5.759], [4.251, 2.934, 7.203], [5.741, 6.997, 7.43], [4.145, 7.399, 11.557], [5.97, 5.375, 7.351], [7.142, 5.053, 6.287], [6.321, 5.676, 11.419], [5.689, 0.572, 6.021], [8.088, 7.968, 6.885], [10.138, 7.206, 8.319], [2.072, 1.112, 11.36], [0.516, 4.028, 12.292], [5.998, 4.519, 10.338], [8.391, 1.663, 7.394], [3.29, 3.462, 10.07], [6.766, 9.087, 8.87], [2.854, 0.858, 6.067], [1.548, 0.157, 5.395], [4.211, 0.313, 5.351], [1.328, 0.821, 9.934], [0.298, 7.307, 9.762], [9.758, 7.295, 17.77], [4.39, 4.527, 10.491], [7.263, 0.131, 13.547], [1.84, 4.167, 9.9], [4.683, 4.481, 6.904], [10.364, 8.484, 12.263], [2.534, 7.366, 11.484], [5.069, 9.169, 13.11], [9.174, 2.288, 9.742], [3.076, 2.492, 6.142], [8.207, 2.807, 10.927], [0.01, 5.889, 10.519], [6.43, 4.784, 8.787], [10.049, 8.416, 10.667], [9.149, 4.119, 7.799], [5.7, 7.09, 12.049], [2.651, 0.53, 7.677], [2.222, 5.839, 11.945], [9.586, 7.378, 6.786], [9.504, 0.503, 5.36], [8.792, 3.213, 5.36], [6.974, 1.133, 5.17], [3.036, -0.076, 11.885], [6.045, 9.573, 6.515], [4.648, -0.016, 12.277], [5.433, 1.809, 7.058], [8.686, 4.574, 6.306], [1.503, 8.293, 12.397], [8.392, 0.238, 12.419], [1.158, 4.951, 11.136], [1.196, 0.878, 8.311], [9.762, 9.907, 12.825], [10.424, 8.464, 5.888], [6.044, 9.803, 17.431], [4.747, 6.311, 16.042], [1.078, 2.087, 19.65], [8.052, 6.074, 18.052], [9.814, 0.729, 21.637], [2.834, 3.427, 19.209], [7.874, 1.831, 15.83], [4.788, 4.485, 19.006], [4.664, 0.825, 18.069], [9.797, 3.357, 19.322], [9.762, 8.767, 19.287], [6.303, 8.69, 19.294], [6.314, 4.508, 23.025], [1.031, 4.598, 19.644], [4.565, 8.46, 23.39], [5.036, 1.688, 15.874], [4.565, 7.092, 21.919], [4.639, 9.879, 19.58], [2.809, 3.257, 21.439], [6.313, 5.976, 21.631], [9.817, 3.257, 21.442], [9.813, 4.506, 23.028], [2.812, 0.728, 21.634], [8.035, 0.44, 17.308], [4.561, 3.211, 23.39], [1.066, 8.456, 23.391], [9.944, -0.527, 17.545], [9.813, 5.976, 21.635], [2.644, 4.92, 17.771], [1.066, 3.21, 23.402], [1.063, 0.399, 23.452], [8.063, 0.403, 23.451], [4.357, 7.332, 19.756], [8.06, 5.654, 23.449], [6.321, 3.255, 21.442], [4.565, 0.401, 23.444], [4.501, 2.097, 19.745], [4.564, 1.842, 21.918], [6.321, 8.505, 21.436], [1.034, 0.783, 17.954], [1.063, 7.091, 21.916], [1.062, 5.653, 23.449], [8.064, 7.093, 21.917], [0.987, 5.988, 18.231], [2.127, 3.084, 14.299], [9.171, 5.478, 15.118], [6.469, 1.752, 18.098], [1.025, 7.337, 19.767], [9.814, 9.753, 23.022], [2.819, 8.785, 19.41], [2.847, 2.084, 17.659], [7.448, 7.141, 15.957], [2.815, 5.977, 21.635], [6.316, 9.757, 23.021], [9.816, 8.506, 21.435], [7.996, 9.839, 19.181], [6.465, 3.292, 19.346], [8.149, 7.37, 19.783], [1.063, 1.844, 21.926], [8.066, 1.846, 21.924], [2.813, 9.753, 23.021], [8.069, 3.211, 23.4], [1.013, 9.894, 19.504], [7.187, 4.54, 16.946], [2.812, 4.506, 23.026], [6.317, 0.728, 21.631], [2.866, -0.407, 17.835], [4.565, 5.653, 23.452], [8.067, 8.46, 23.392], [4.326, 6.172, 17.959], [2.813, 8.505, 21.434], [0.948, 7.7, 15.53], [2.37, 8.898, 16.192], [1.023, 1.498, 12.546], [7.069, 3.926, 14.12], [8.017, 4.631, 19.466], [8.954, 3.515, 16.079], [5.977, 8.835, 15.077], [9.811, 2.098, 17.635], [9.961, 3.051, 14.324], [3.971, 9.595, 15.374], [1.488, 0.288, 15.87], [6.54, 1.95, 14.359], [8.835, 5.098, 13.156], [8.633, 4.317, 11.242], [4.813, 1.292, 13.243], [9.478, 7.985, 15.485], [8.029, 9.623, 15.779], [6.376, 5.509, 15.302], [6.246, 6.999, 18.184], [8.192, 2.156, 19.871], [2.645, 7.496, 17.761], [3.179, 1.355, 15.018], [9.878, 4.742, 17.68]]}, "run_times": ["melt and quench of 2 cells with the learned potential PET-MAD, 64 runs (166 atoms): 2,159 to 4,455 s each on 4 vCPUs (AMD EPYC, Intel Xeon).", "r²SCAN relaxation, 127 runs (166 atoms): 387 to 5,953 s each on 16 vCPUs (AMD EPYC, Intel Xeon).", "HSE06 single point, 4 runs (166 atoms): 468 to 1,099 s each on 16 vCPUs (AMD EPYC, Intel Xeon)."]}